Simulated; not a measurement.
{"formula": "Li", "space_group": "Im-3m", "property": "relaxed structure and ground state", "method": {"name": "rVV10", "program": "VASP 6.6.1", "in_general": "The crystal is relaxed with density functional theory in VASP, a plane-wave PAW code, using rVV10, a nonlocal van der Waals functional, with spin. DFT starts from a learned potential's guess (PET-MAD or PET-OMat) where that lies near the starting structure, and from the starting structure too where the guess goes far. A few collinear magnetic orders are tried wherever a moment survives, and the relaxation keeps the starting symmetry unless such an order lowers it. All this is at 0 K, for perfectly ordered crystals, without zero-point energy, spin–orbit coupling or a Hubbard U. VASP gives the energies, forces and stresses, and our own optimiser moves the atoms and the cell, with the stress corrected for the finite cutoff."}, "values": {"volume_Å3_per_atom": 19.77, "density_g_per_cm3": 0.58, "formation_energy_eV_per_atom": 0.0, "band_gap_eV": 0.0, "magnetic_order": "none"}, "structure": {"cell": {"a": 3.407}, "sites": [["Li", "2a", 0, 0, 0]], "relaxed_in": "rVV10", "starting_structure": "a measured one from the Crystallography Open Database", "before_relaxation": {"space_group": "Im-3m", "cell": {"a": 3.509}, "sites": [["Li", "2a", 0, 0, 0]]}}, "measured": ["Measured at 293 K: a = 3.509 Å (Covington and Montgomery, The Journal of Chemical Physics, 1957; COD 9012448). The relaxed volume is 8.5% smaller."], "notes_on_the_results": {"notes": ["Relaxed Li: space group Im-3m, 1 atom in the primitive cell, 19.77 Å³ per atom, 0.58 g/cm³", "Neighbours: Li has 14 Li (8 at 2.95 and 6 at 3.41 Å).", "Formation energy: 0.000 eV per atom, from bcc Li (space group Im-3m).", "Magnetism: no moments survive from a start with parallel spins. The first, coarse run had moments, which died in the relaxation.", "Band gap (rVV10): none, so it is a metal. The density of states at the Fermi level, averaged over about 0.1 eV, is 0.47 per eV per atom."]}, "run_times": {"this_calculation": ["VASP, rVV10 single point (1 atom, 6×6×6 k-mesh, spin-polarised, light settings): 5 s on 16 vCPUs (AMD EPYC).", "The learned potential PET-OMat, finite-difference Hessian to precondition DFT's relaxation, 3 runs (1 atom): 8 to 9 s each on 4 vCPUs (AMD EPYC), summing to 25 s.", "VASP, rVV10 relaxation, 3 runs (1 atom): from 21 s (18×18×18 k-mesh, 3 steps) to 1.7 min (13×13×13 k-mesh, spin-polarised, 5 steps) on 16 vCPUs, summing to 2.6 min.", "VASP, rVV10 single point with band energies (1 atom, 13×13×13 k-mesh, bands at 198 k-points): 10 s on 16 vCPUs (AMD EPYC).", "Together these used 47 vCPU-minutes."]}}